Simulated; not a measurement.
{"series": "Core levels of the products of the adsorption of HCOOH on hydroxylated crystalline oxides", "what_changes": "the oxide", "about": "These values are gathered from the members' own records, and the series may have further members that aren't given here. A pair of members is compared in the methods that have both. The methods disagree on it if two put it in opposite orders, each by more than any stated margin, and it's otherwise too close to tell if one is within that margin. Signs are counted likewise. A percentage is null where the mean size is within the margin. Agreement between methods doesn't show that they're right.", "quantities": [{"quantity": "O 1s binding energy from the clean face's vacuum level, in eV", "methods_and_checks": ["Plane-wave PAW DFT in VASP 6.6.1, as the difference of total energies with and without a core hole, corrected on a surface for the hole's periodic images. Each functional takes the same structure, which r²SCAN+rVV10 in our DFT code relaxed, mostly from a learned potential's proposal. Each element's binding energies are tied to one measured line, so the functionals' agreement on their size shows little, and it's their changes between members that test them. The runs have a frozen core, and on our test molecules r²SCAN's 2p shifts of Al, Si, P and S were on average 6 to 7% larger than all-electron PySCF's, by up to 0.6 eV, and some metals' were off by as large a share or more. A small shift whose initial- and final-state parts nearly cancel can be off by a larger one. A member with unlike atoms of an element gives the sort that its note names. Unless the quantity names an element, that atom can be of another element from one member to the next, as the one that binds comes first. Outside metals each face has its own zero, its vacuum level, so a change of binding energy between faces includes that of their potentials, and spectra wouldn't show it as it stands. Members can differ in their site and coverage, and their own records have the known errors."], "members": [{"member": "hydroxylated wurtzite ZnO(0001), with 5.6 bridging OH per nm²", "note": "1s of O in OH, bonded to H, and to 3 Zn of the surface; its own record has a doubt", "r²SCAN": 534.51, "HSE06": 534.39, "PBEsol": 534.6}, {"member": "hydroxylated β-Ga₂O₃(010), with 5.8 terminal OH and 5.8 bridging OH per nm²", "note": "1s of O in CHO2, bonded to C, and to Ga of the surface; its sort is unchecked against measurements", "r²SCAN": 537.2, "HSE06": 537.16, "PBEsol": 537.21}, {"member": "hydroxylated bixbyite Y₂O₃(111), with 3.1 bridging OH per nm²", "note": "1s of O in CHO2, bonded to C, and to 2 Y of the surface; its sort is unchecked against measurements", "r²SCAN": 536.11, "HSE06": 536.05, "PBEsol": 536.14}, {"member": "hydroxylated monoclinic ZrO₂(-111), with 4.5 bridging OH per nm²", "note": "1s of O in CHO2, bonded to C, and to Zr of the surface; its sort is unchecked against measurements", "r²SCAN": 537.13, "HSE06": 537.12, "PBEsol": 537.17}, {"member": "hydroxylated bixbyite In₂O₃(111), with 3.4 bridging OH per nm²", "note": "1s of O in CHO2, bonded to C, and to In of the surface", "r²SCAN": 536.58, "HSE06": 536.52, "PBEsol": 536.6}, {"member": "hydroxylated hexagonal La₂O₃(0001), with 10.0 OH per nm²", "note": "1s of O in CHO2, bonded to C, and to La of the surface; its own record has a doubt; its sort is unchecked against measurements. Its energy was slow to settle, as La₂O₃'s is without a hole too.", "r²SCAN": 535.17, "HSE06": 535.08, "PBEsol": 535.29}, {"member": "hydroxylated monoclinic HfO₂(-111), with 2.3 terminal OH and 2.3 bridging OH per nm²", "note": "1s of O in CHO2, bonded to C, and to Hf of the surface; its sort is unchecked against measurements", "r²SCAN": 537.49, "HSE06": 537.46, "PBEsol": 537.5}]}, {"quantity": "C 1s binding energy from the clean face's vacuum level, in eV", "methods_and_checks": ["Plane-wave PAW DFT in VASP 6.6.1, as the difference of total energies with and without a core hole, corrected on a surface for the hole's periodic images. Each functional takes the same structure, which r²SCAN+rVV10 in our DFT code relaxed, mostly from a learned potential's proposal. Each element's binding energies are tied to one measured line, so the functionals' agreement on their size shows little, and it's their changes between members that test them. The runs have a frozen core, and on our test molecules r²SCAN's 2p shifts of Al, Si, P and S were on average 6 to 7% larger than all-electron PySCF's, by up to 0.6 eV, and some metals' were off by as large a share or more. A small shift whose initial- and final-state parts nearly cancel can be off by a larger one. A member with unlike atoms of an element gives the sort that its note names. Unless the quantity names an element, that atom can be of another element from one member to the next, as the one that binds comes first. Outside metals each face has its own zero, its vacuum level, so a change of binding energy between faces includes that of their potentials, and spectra wouldn't show it as it stands. Members can differ in their site and coverage, and their own records have the known errors."], "members": [{"member": "hydroxylated wurtzite ZnO(0001), with 5.6 bridging OH per nm²", "note": "1s of C in CHO, bonded to H and O, and to O of the surface; its own record has a doubt. Its energy was slow to settle, probably as electrons drifted into a level that the hole pulls down, so every functional's value may include some or all of that transfer.", "r²SCAN": 291.84, "HSE06": 292.24, "PBEsol": 291.76}, {"member": "hydroxylated β-Ga₂O₃(010), with 5.8 terminal OH and 5.8 bridging OH per nm²", "note": "1s of C in CHO2, bonded to H and 2 O; its own record has a doubt; its sort is unchecked against measurements. Its energy was slow to settle, probably as electrons drifted into a level that the hole pulls down, so every functional's value may include some or all of that transfer.", "r²SCAN": 293.78, "HSE06": 294.03, "PBEsol": 293.54}, {"member": "hydroxylated bixbyite Y₂O₃(111), with 3.1 bridging OH per nm²", "note": "1s of C in CHO2, bonded to H and 2 O; its own record has a doubt; its sort is unchecked against measurements. Its energy was slow to settle, probably as electrons drifted into a level that the hole pulls down, so every functional's value may include some or all of that transfer.", "r²SCAN": 292.63, "HSE06": 293.02, "PBEsol": 292.49}, {"member": "hydroxylated monoclinic ZrO₂(-111), with 4.5 bridging OH per nm²", "note": "1s of C in CHO2, bonded to H and 2 O; its own record has a doubt; its sort is unchecked against measurements. Its energy was slow to settle, probably as electrons drifted into a level that the hole pulls down, so every functional's value may include some or all of that transfer.", "r²SCAN": 293.58, "HSE06": 293.93, "PBEsol": 293.35}, {"member": "hydroxylated bixbyite In₂O₃(111), with 3.4 bridging OH per nm²", "note": "1s of C in CHO2, bonded to H and 2 O; its own record has a doubt. Its energy was slow to settle, probably as electrons drifted into a level that the hole pulls down, so every functional's value may include some or all of that transfer.", "r²SCAN": 293.06, "HSE06": 293.39, "PBEsol": 292.84}, {"member": "hydroxylated hexagonal La₂O₃(0001), with 10.0 OH per nm²", "note": "1s of C in CHO2, bonded to H and 2 O; its own record has a doubt; its sort is unchecked against measurements. Its energy was slow to settle, as La₂O₃'s is without a hole too.", "r²SCAN": 291.98, "HSE06": 292.16, "PBEsol": 291.88}, {"member": "hydroxylated monoclinic HfO₂(-111), with 2.3 terminal OH and 2.3 bridging OH per nm²", "note": "1s of C in CHO2, bonded to H and 2 O; its own record has a doubt; its sort is unchecked against measurements. Its energy was slow to settle, probably as electrons drifted into a level that the hole pulls down, so every functional's value may include some or all of that transfer.", "r²SCAN": 293.92, "HSE06": 294.25, "PBEsol": 293.68}], "agreement": {"margin": 0.1, "all methods": {"on_each_member's_sign": {"agree": 7, "disagree": 0}, "on_each_pair's_order": {"agree": 19, "disagree": 0, "too_close_to_tell": 2}}, "HSE06 against r²SCAN": {"on_each_member's_sign": {"agree": 7, "disagree": 0}, "on_each_pair's_order": {"agree": 19, "disagree": 0, "too_close_to_tell": 2}, "mean_difference": 0.319, "mean_absolute_difference_as_percent_of_the_mean_size": 0.1, "mean_absolute_difference_in_changes_between_members_as_percent_of_their_mean_size": 8.9}, "PBEsol against r²SCAN": {"on_each_member's_sign": {"agree": 7, "disagree": 0}, "on_each_pair's_order": {"agree": 21, "disagree": 0}, "mean_difference": -0.179, "mean_absolute_difference_as_percent_of_the_mean_size": 0.1, "mean_absolute_difference_in_changes_between_members_as_percent_of_their_mean_size": 7.9}}}, {"quantity": "shift from free HCOOH's C bonded to H and 2 O, in eV", "methods_and_checks": ["Plane-wave PAW DFT in VASP 6.6.1, as the difference of total energies with and without a core hole, corrected on a surface for the hole's periodic images. Each functional takes the same structure, which r²SCAN+rVV10 in our DFT code relaxed, mostly from a learned potential's proposal. Each element's binding energies are tied to one measured line, so the functionals' agreement on their size shows little, and it's their changes between members that test them. The runs have a frozen core, and on our test molecules r²SCAN's 2p shifts of Al, Si, P and S were on average 6 to 7% larger than all-electron PySCF's, by up to 0.6 eV, and some metals' were off by as large a share or more. A small shift whose initial- and final-state parts nearly cancel can be off by a larger one. A member with unlike atoms of an element gives the sort that its note names. Unless the quantity names an element, that atom can be of another element from one member to the next, as the one that binds comes first. Outside metals each face has its own zero, its vacuum level, so a change of binding energy between faces includes that of their potentials, and spectra wouldn't show it as it stands. Members can differ in their site and coverage, and their own records have the known errors."], "members": [{"member": "hydroxylated wurtzite ZnO(0001), with 5.6 bridging OH per nm²", "note": "1s of C in CHO, bonded to H and O, and to O of the surface; counted from free HCOOH's C bonded to H and 2 O; its own record has a doubt. Its energy was slow to settle, probably as electrons drifted into a level that the hole pulls down, so every functional's value may include some or all of that transfer.", "r²SCAN": -3.88, "HSE06": -3.68, "PBEsol": -3.83}, {"member": "hydroxylated β-Ga₂O₃(010), with 5.8 terminal OH and 5.8 bridging OH per nm²", "note": "1s of C in CHO2, bonded to H and 2 O; counted from free HCOOH's C bonded to H and 2 O; its own record has a doubt; its sort is unchecked against measurements. Its energy was slow to settle, probably as electrons drifted into a level that the hole pulls down, so every functional's value may include some or all of that transfer.", "r²SCAN": -1.95, "HSE06": -1.88, "PBEsol": -2.04}, {"member": "hydroxylated bixbyite Y₂O₃(111), with 3.1 bridging OH per nm²", "note": "1s of C in CHO2, bonded to H and 2 O; counted from free HCOOH's C bonded to H and 2 O; its own record has a doubt; its sort is unchecked against measurements. Its energy was slow to settle, probably as electrons drifted into a level that the hole pulls down, so every functional's value may include some or all of that transfer.", "r²SCAN": -3.09, "HSE06": -2.89, "PBEsol": -3.1}, {"member": "hydroxylated monoclinic ZrO₂(-111), with 4.5 bridging OH per nm²", "note": "1s of C in CHO2, bonded to H and 2 O; counted from free HCOOH's C bonded to H and 2 O; its own record has a doubt; its sort is unchecked against measurements. Its energy was slow to settle, probably as electrons drifted into a level that the hole pulls down, so every functional's value may include some or all of that transfer.", "r²SCAN": -2.15, "HSE06": -1.98, "PBEsol": -2.24}, {"member": "hydroxylated bixbyite In₂O₃(111), with 3.4 bridging OH per nm²", "note": "1s of C in CHO2, bonded to H and 2 O; counted from free HCOOH's C bonded to H and 2 O; its own record has a doubt. Its energy was slow to settle, probably as electrons drifted into a level that the hole pulls down, so every functional's value may include some or all of that transfer.", "r²SCAN": -2.67, "HSE06": -2.52, "PBEsol": -2.75}, {"member": "hydroxylated hexagonal La₂O₃(0001), with 10.0 OH per nm²", "note": "1s of C in CHO2, bonded to H and 2 O; counted from free HCOOH's C bonded to H and 2 O; its own record has a doubt; its sort is unchecked against measurements. Its energy was slow to settle, as La₂O₃'s is without a hole too.", "r²SCAN": -3.75, "HSE06": -3.75, "PBEsol": -3.71}, {"member": "hydroxylated monoclinic HfO₂(-111), with 2.3 terminal OH and 2.3 bridging OH per nm²", "note": "1s of C in CHO2, bonded to H and 2 O; counted from free HCOOH's C bonded to H and 2 O; its own record has a doubt; its sort is unchecked against measurements. Its energy was slow to settle, probably as electrons drifted into a level that the hole pulls down, so every functional's value may include some or all of that transfer.", "r²SCAN": -1.8, "HSE06": -1.66, "PBEsol": -1.91}], "agreement": {"margin": 0.1, "all methods": {"on_each_member's_sign": {"agree": 7, "disagree": 0}, "on_each_pair's_order": {"agree": 19, "disagree": 0, "too_close_to_tell": 2}}, "HSE06 against r²SCAN": {"on_each_member's_sign": {"agree": 7, "disagree": 0}, "on_each_pair's_order": {"agree": 19, "disagree": 0, "too_close_to_tell": 2}, "mean_difference": 0.133, "mean_absolute_difference_as_percent_of_the_mean_size": 4.8, "mean_absolute_difference_in_changes_between_members_as_percent_of_their_mean_size": 8.3}, "PBEsol against r²SCAN": {"on_each_member's_sign": {"agree": 7, "disagree": 0}, "on_each_pair's_order": {"agree": 21, "disagree": 0}, "mean_difference": -0.0414, "mean_absolute_difference_as_percent_of_the_mean_size": 2.4, "mean_absolute_difference_in_changes_between_members_as_percent_of_their_mean_size": 7.6}}}, {"quantity": "shift from free HCOOH's O bonded to C, in eV", "methods_and_checks": ["Plane-wave PAW DFT in VASP 6.6.1, as the difference of total energies with and without a core hole, corrected on a surface for the hole's periodic images. Each functional takes the same structure, which r²SCAN+rVV10 in our DFT code relaxed, mostly from a learned potential's proposal. Each element's binding energies are tied to one measured line, so the functionals' agreement on their size shows little, and it's their changes between members that test them. The runs have a frozen core, and on our test molecules r²SCAN's 2p shifts of Al, Si, P and S were on average 6 to 7% larger than all-electron PySCF's, by up to 0.6 eV, and some metals' were off by as large a share or more. A small shift whose initial- and final-state parts nearly cancel can be off by a larger one. A member with unlike atoms of an element gives the sort that its note names. Unless the quantity names an element, that atom can be of another element from one member to the next, as the one that binds comes first. Outside metals each face has its own zero, its vacuum level, so a change of binding energy between faces includes that of their potentials, and spectra wouldn't show it as it stands. Members can differ in their site and coverage, and their own records have the known errors."], "members": [{"member": "hydroxylated wurtzite ZnO(0001), with 5.6 bridging OH per nm²", "note": "1s of O in CHO, bonded to C, and to Zn of the surface; counted from free HCOOH's O bonded to C; its own record has a doubt", "r²SCAN": -3.35, "HSE06": -3.39, "PBEsol": -3.4}, {"member": "hydroxylated β-Ga₂O₃(010), with 5.8 terminal OH and 5.8 bridging OH per nm²", "note": "1s of O in CHO2, bonded to C, and to Ga of the surface; counted from free HCOOH's O bonded to C; its sort is unchecked against measurements", "r²SCAN": -1.68, "HSE06": -1.72, "PBEsol": -1.75}, {"member": "hydroxylated bixbyite Y₂O₃(111), with 3.1 bridging OH per nm²", "note": "1s of O in CHO2, bonded to C, and to 2 Y of the surface; counted from free HCOOH's O bonded to C; its sort is unchecked against measurements", "r²SCAN": -2.77, "HSE06": -2.82, "PBEsol": -2.82}, {"member": "hydroxylated monoclinic ZrO₂(-111), with 4.5 bridging OH per nm²", "note": "1s of O in CHO2, bonded to C, and to Zr of the surface; counted from free HCOOH's O bonded to C; its sort is unchecked against measurements", "r²SCAN": -1.75, "HSE06": -1.75, "PBEsol": -1.79}, {"member": "hydroxylated bixbyite In₂O₃(111), with 3.4 bridging OH per nm²", "note": "1s of O in CHO2, bonded to C, and to In of the surface; counted from free HCOOH's O bonded to C", "r²SCAN": -2.3, "HSE06": -2.36, "PBEsol": -2.37}, {"member": "hydroxylated hexagonal La₂O₃(0001), with 10.0 OH per nm²", "note": "1s of O in CHO2, bonded to C, and to La of the surface; counted from free HCOOH's O bonded to C; its own record has a doubt; its sort is unchecked against measurements. Its energy was slow to settle, as La₂O₃'s is without a hole too.", "r²SCAN": -3.71, "HSE06": -3.79, "PBEsol": -3.68}, {"member": "hydroxylated monoclinic HfO₂(-111), with 2.3 terminal OH and 2.3 bridging OH per nm²", "note": "1s of O in CHO2, bonded to C, and to Hf of the surface; counted from free HCOOH's O bonded to C; its sort is unchecked against measurements", "r²SCAN": -1.39, "HSE06": -1.41, "PBEsol": -1.46}], "agreement": {"margin": 0.1, "all methods": {"on_each_member's_sign": {"agree": 7, "disagree": 0}, "on_each_pair's_order": {"agree": 20, "disagree": 0, "too_close_to_tell": 1}}, "HSE06 against r²SCAN": {"on_each_member's_sign": {"agree": 7, "disagree": 0}, "on_each_pair's_order": {"agree": 20, "disagree": 0, "too_close_to_tell": 1}, "mean_difference": -0.0414, "mean_absolute_difference_as_percent_of_the_mean_size": 1.7, "mean_absolute_difference_in_changes_between_members_as_percent_of_their_mean_size": 2.9}, "PBEsol against r²SCAN": {"on_each_member's_sign": {"agree": 7, "disagree": 0}, "on_each_pair's_order": {"agree": 20, "disagree": 0, "too_close_to_tell": 1}, "mean_difference": -0.0457, "mean_absolute_difference_as_percent_of_the_mean_size": 2.2, "mean_absolute_difference_in_changes_between_members_as_percent_of_their_mean_size": 3.4}}}, {"quantity": "shift from the substrate's own line, of a surface atom that the species has changed, in eV", "methods_and_checks": ["Plane-wave PAW DFT in VASP 6.6.1, as the difference of total energies with and without a core hole, corrected on a surface for the hole's periodic images. Each functional takes the same structure, which r²SCAN+rVV10 in our DFT code relaxed, mostly from a learned potential's proposal. Each element's binding energies are tied to one measured line, so the functionals' agreement on their size shows little, and it's their changes between members that test them. The runs have a frozen core, and on our test molecules r²SCAN's 2p shifts of Al, Si, P and S were on average 6 to 7% larger than all-electron PySCF's, by up to 0.6 eV, and some metals' were off by as large a share or more. A small shift whose initial- and final-state parts nearly cancel can be off by a larger one. A member with unlike atoms of an element gives the sort that its note names. Unless the quantity names an element, that atom can be of another element from one member to the next, as the one that binds comes first. Outside metals each face has its own zero, its vacuum level, so a change of binding energy between faces includes that of their potentials, and spectra wouldn't show it as it stands. Members can differ in their site and coverage, and their own records have the known errors."], "members": [{"member": "hydroxylated wurtzite ZnO(0001), with 5.6 bridging OH per nm²", "note": "2p3/2 of surface Zn bonded to 4 O, and to O of the species; its own record has a doubt. Its polar slab has a field that, by a PBEsol test of one ending, lowers the top's lines against the substrate's own by roughly 0.2 eV, which can be most of a shift.", "r²SCAN": 0.13, "HSE06": 0.16, "PBEsol": 0.07}, {"member": "hydroxylated β-Ga₂O₃(010), with 5.8 terminal OH and 5.8 bridging OH per nm²", "note": "2p3/2 of surface Ga bonded to 5 O, and to O of the species; its sort is unchecked against measurements", "r²SCAN": -0.02, "HSE06": -0.03, "PBEsol": 0.0}, {"member": "hydroxylated bixbyite Y₂O₃(111), with 3.1 bridging OH per nm²", "note": "3d5/2 of surface Y bonded to 6 O, and to O of the species; its sort is unchecked against measurements", "r²SCAN": 0.53, "HSE06": 0.54, "PBEsol": 0.5}, {"member": "hydroxylated monoclinic ZrO₂(-111), with 4.5 bridging OH per nm²", "note": "3d5/2 of surface Zr bonded to 6 O, and to O of the species; its sort is unchecked against measurements", "r²SCAN": 0.13, "HSE06": 0.14, "PBEsol": 0.13}, {"member": "hydroxylated bixbyite In₂O₃(111), with 3.4 bridging OH per nm²", "note": "3d5/2 of surface In bonded to 5 O, and to O of the species", "r²SCAN": 0.27, "HSE06": 0.27, "PBEsol": 0.26}, {"member": "hydroxylated hexagonal La₂O₃(0001), with 10.0 OH per nm²", "note": "1s of surface O bonded to H and 3 La; its own record has a doubt; its sort is unchecked against measurements. Its energy was slow to settle, as La₂O₃'s is without a hole too.", "r²SCAN": 1.75, "HSE06": 1.8, "PBEsol": 1.57}, {"member": "hydroxylated monoclinic HfO₂(-111), with 2.3 terminal OH and 2.3 bridging OH per nm²", "note": "4f7/2 of surface Hf bonded to 6 O, and to O of the species; its sort is unchecked against measurements", "r²SCAN": 0.16, "HSE06": 0.17, "PBEsol": 0.15}], "agreement": {"margin": 0.1, "all methods": {"on_each_member's_sign": {"agree": 5, "disagree": 0, "too_close_to_tell": 2}, "on_each_pair's_order": {"agree": 16, "disagree": 0, "too_close_to_tell": 5}}, "HSE06 against r²SCAN": {"on_each_member's_sign": {"agree": 6, "disagree": 0, "too_close_to_tell": 1}, "on_each_pair's_order": {"agree": 17, "disagree": 0, "too_close_to_tell": 4}, "mean_difference": 0.0143, "mean_absolute_difference_as_percent_of_the_mean_size": 4.0, "mean_absolute_difference_in_changes_between_members_as_percent_of_their_mean_size": 3.8}, "PBEsol against r²SCAN": {"on_each_member's_sign": {"agree": 5, "disagree": 0, "too_close_to_tell": 2}, "on_each_pair's_order": {"agree": 17, "disagree": 0, "too_close_to_tell": 4}, "mean_difference": -0.0386, "mean_absolute_difference_as_percent_of_the_mean_size": 10.4, "mean_absolute_difference_in_changes_between_members_as_percent_of_their_mean_size": 11.8}}}]}